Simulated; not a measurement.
{"formula": "Ca2InNbO6", "space_group": "P2_1/c", "property": "the electronic and static permittivities, Born charges and optical vibrations at Γ", "method": {"name": "the dielectric response, starting from the crystal as relaxed in r²SCAN0", "program": "our DFT code", "run_in": "r²SCAN0", "by_quantity": ["birefringence: r²SCAN0, of the electrons alone, at long wavelengths; in size", "refractive index: r²SCAN0, of the electrons alone, at long wavelengths"], "in_general": "Perturbation theory gives the electronic permittivity and, except in most magnets, the Born charges. Where it can't take the ground state's functional, another stands in. Harmonic vibrations give the ions' part. Against measurements, r²SCAN's electronic permittivity was typically 5% off (HSE06's 2%), at worst 31% high or 66% low, and the top frequency 3%. Across 120 crystals, r²SCAN's static permittivity was typically 4% off below 20, and 21% above. Our DFT code gives the electrons' response and force constants. A repeat uses VASP. Our own scripts take slopes where runs give only forces or Berry phases, impose symmetry and sum rules, find the modes, and apply Gonze and Lee's formulas.", "caveats": ["Our DFT code calculated the response to a field and the vibrations at Γ by perturbation theory in r²SCAN0, for the relaxed crystal. The force constants come from a coarser k-mesh than usual, and are corrected by the change that r²SCAN shows between the two. The field's k-mesh was a little too coarse. So the response is corrected by two thirds of the change that r²SCAN shows from that mesh to a converged one, since HSE06's electronic permittivity changed by about that share in our tests."]}, "values": {"electronic_permittivity": 3.92, "static_permittivity": 24.9, "refractive_index": 1.981, "birefringence": 0.02, "lowest_optical_vibration_at_Γ_in_cm⁻¹": 101, "highest_vibration_at_Γ_without_the_longitudinal_shift_in_cm⁻¹": 815, "highest_vibration_at_Γ_with_the_longitudinal_shift_in_cm⁻¹": 815}, "structure": {"cell": {"a": 5.487, "b": 5.684, "c": 9.607, "beta": 124.98}, "sites": [["Ca", "4e", 0.2617, -0.0539, 0.7475], ["In", "2a", 0, 0, 0], ["Nb", "2d", 0.5, 0, 0.5], ["O", "4e", 0.1575, -0.0392, 0.261], ["O", "4e", 0.2597, 0.1906, 0.5505], ["O", "4e", 0.3715, 0.7132, 0.5582]], "relaxed_in": "r²SCAN0", "starting_structure": "a measured one from the Crystallography Open Database"}, "notes_on_the_results": {"notes": ["Our DFT code calculated the response to a field and the vibrations at Γ by perturbation theory in r²SCAN0, for the relaxed crystal. The force constants come from a coarser k-mesh than usual, and are corrected by the change that r²SCAN shows between the two. The field's k-mesh was a little too coarse. So the response is corrected by two thirds of the change that r²SCAN shows from that mesh to a converged one, since HSE06's electronic permittivity changed by about that share in our tests. Uncorrected, its mean is 3.88.", "Electronic permittivity ε∞, with the ions held: 3.95 along b, and from 3.88 to 3.94 in the plane of a and c, with a mean of 3.92. Well below the gap and above the vibrations, the mean gives a refractive index of 1.981, and the birefringence is 0.020.", "Born charges in e, as means over directions: Ca +2.40, In +3.90, Nb +6.68, O1 −2.56 (principal values −4.03, −1.97 and −1.68), O2 −2.55 (principal values −4.02, −1.87 and −1.76), O3 −2.57 (principal values −4.15, −1.81 and −1.76).", "Static permittivity, with the ions free and the cell held: 21.3 along b, and from 21.2 to 32.0 in the plane of a and c, with a mean of 24.9. Of the 21.0 that the ions add to the mean, 3.23 comes from the vibration at 108 cm⁻¹ (kinetic energy 38% O, 37% In and 18% Nb), 2.72 from that at 209 cm⁻¹ (49% O, 38% In and 11% Nb) and 2.25 from that at 151 cm⁻¹ (37% Ca, 33% In and 24% O). The polar vibrations' mean frequency, weighted by what each adds and taken over inverse squares, is 178 cm⁻¹.", "Optical vibrations at Γ, without the longitudinal shift, run from 101 to 815 cm⁻¹, and number 57. The lowest one's kinetic energy is 30% Nb, 28% O, 28% In and 14% Ca, and the highest one's 100% O. With the field that a long polar wave brings, the polar vibrations reach 768 cm⁻¹ at most, so the highest frequency is still the 815 of one that isn't polar."]}, "run_times": {"this_calculation": ["Our DFT code, r²SCAN0 DFPT Γ-point phonons with their ground state (20 atoms, 18 k-points): 37 min on 16 vCPUs (AMD EPYC).", "Our DFT code, r²SCAN DFPT Γ-point phonons with their ground state, 2 runs (20 atoms): 3.0 min (18 k-points) and 7.6 min (36 k-points) on 16 vCPUs.", "Our DFT code, r²SCAN0 single point (20 atoms, 12 k-points): 20 s on 16 vCPUs (AMD EPYC).", "Our DFT code, r²SCAN0 DFPT permittivity and Born charges with their ground state (20 atoms, 12 k-points): 5.8 min on 16 vCPUs (Intel Xeon).", "Our DFT code, r²SCAN DFPT permittivity and Born charges with their ground state, 2 runs (20 atoms): 32 s (12 k-points) and 87 s (36 k-points, 144-point k-mesh for the field's response in a reduced basis) on 16 vCPUs (AMD EPYC).", "Together these used 15 vCPU-hours."]}}